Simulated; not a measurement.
{"formula": "TaNi6Al", "space_group": "P6_3/mmc", "property": "relaxed structure and formation energy", "method": {"name": "r²SCAN", "program": "dft", "known_error": "On alloys and other crystals with few anions or none in our tests, it missed measured formation enthalpies by 0.05 eV per atom and volumes by 1.5% on average. Its competing phases and elements may have used any of our builds. Put on one zero, their energies agreed within 0.13 meV per atom in nine of ten, but about one magnetic run in fifty ended in another state."}, "notes": ["A learned potential took the relaxation's first steps, and DFT finished it. No distortion of lower symmetry was looked for, except any that an order of spins or orbitals brings, so the crystal may be unstable against one.", "The values with spin–orbit coupling rest on a further run, with no atom moved. All the others leave it out.", "The hull is built from a list of measured and predicted phases of these elements, in the same method. Most of those were relaxed by a learned potential and then loosely by DFT, which in a few left the potential's cell as it was.", "In our tests the cohesive energies of 22 transition metals missed by 0.4 eV per atom on average, and a compound carries its elements' errors in proportion.", "The states at the Fermi level are averaged over about 0.1 eV.", "A label such as Ni1 counts that element's sites, in the structure's order.", "The formation energy is relative to bcc Ta, ferromagnetic fcc Ni and fcc Al.", "The relaxed crystal is itself among the listed phases, one from the Materials Project."], "values": {"formation_energy_eV_per_atom": -0.404, "energy_above_hull_meV_per_atom": 9, "cohesive_energy_eV_per_atom": 5.34, "band_gap_eV": 0.0, "states_at_fermi_level_per_eV_per_atom": 0.15, "unenhanced_sommerfeld_coefficient_mJ_per_K2_per_mol_of_atoms": 0.36, "density_g_per_cm3": 10.16, "volume_Å3_per_atom": 11.44, "magnetic_order": "none", "formation_energy_with_spin_orbit_eV_per_atom": -0.406, "band_gap_with_spin_orbit_eV": 0.0, "states_at_fermi_level_with_spin_orbit_per_eV_per_atom": 0.15, "dimensions_of_bonding": 3, "is_polar": false, "nearest_neighbours_Å": {"Ni–Ni": 2.43, "Ni–Al": 2.52, "Ta–Ni": 2.54}, "neighbours": {"Ta": "12 Ni (6 at 2.54 and 6 at 2.56 Å) [cuboctahedron]", "Ni1": "8 Ni (4 at 2.51 and 4 at 2.54 Å), 2 Al at 2.52 Å and 2 Ta at 2.54 Å [cuboctahedron]", "Ni2": "8 Ni (2 at 2.43, 4 at 2.51 and 2 at 2.64 Å), 2 Al at 2.54 Å and 2 Ta at 2.56 Å [anticuboctahedron]", "Al": "12 Ni (6 at 2.52 and 6 at 2.54 Å) [anticuboctahedron]"}, "shortest_distances_of_other_pairs_Å": {"Ta–Al": 3.58}, "lowest_mixture_of_other_formulas": [{"formula": "TaNi9Al2", "space_group": "P4/mmm", "share_of_atoms": 0.75, "formation_energy_eV_per_atom": -0.418, "structure_is_from": "the Materials Project"}, {"formula": "TaNi3", "space_group": "I4/mmm", "share_of_atoms": 0.25, "formation_energy_eV_per_atom": -0.341, "structure_is_from": "the Materials Project"}], "energy_above_that_mixture_meV_per_atom": -5}, "structure": {"cell": {"a": 5.071, "c": 8.221}, "sites": [["Ta", "2a", 0, 0, 0], ["Ni", "6g", 0.5, 0, 0], ["Ni", "6h", 0.8265, 0.653, 0.25], ["Al", "2c", "1/3", "2/3", 0.25]], "relaxed_in": "r²SCAN", "before_relaxation": {"source": "a calculated one from the Materials Project", "space_group": "P6_3/mmc", "cell": {"a": 5.072, "c": 8.218}, "sites": [["Ta", "2a", 0, 0, 0], ["Ni", "6g", 0.5, 0, 0], ["Ni", "6h", 0.8265, 0.653, 0.25], ["Al", "2c", "1/3", "2/3", 0.25]]}}, "notes_on_the_results": {"notes": ["The crystal lies 9 meV per atom above another structure of this formula, one built by analogy with a form of TaNi₆Ga, in space group P4/mmm. That structure has a formation energy of −0.413 eV per atom and 11.5 Å³ per atom, and is listed with 8 atoms in its primitive cell. On its own mesh of k-points, that structure's gap is zero in r²SCAN.", "No lower state came from starting with parallel spins.", "It has no gap, as the valence and conduction bands overlap, by at least 0.48 eV.", "With spin–orbit coupling it has no gap, as the valence and conduction bands overlap by at least 0.44 eV. Without it there is none, as they overlap by at least 0.48 eV. The two overlaps come from different k-points, so a change in them needn't all be the coupling's."]}, "run_times": {"relaxation_and_ground_state": ["The learned potential PET-OMat, first guess at the structure, which DFT may not use (16 atoms): 8 s on 4 vCPUs (AMD EPYC).", "r²SCAN single point, 5 runs (16 atoms): from 9 s (245 k-points, light settings) to 53 s (75 k-points, spin-polarised) on 4 vCPUs, summing to 1.9 min.", "r²SCAN relaxation (16 atoms, 320 k-points, 5 steps): 26 s on 4 vCPUs (Intel Xeon 6975P-C).", "r²SCAN single point with band energies, 3 runs (16 atoms, 320 k-points): from 9 s (bands at 19 k-points) to 46 s (bands at 327 k-points) on 4 vCPUs (AMD EPYC), summing to 75 s.", "r²SCAN single point with density of states (16 atoms, 144 k-points, 1,152-point k-mesh for the density of states): 12 s on 16 vCPUs (Intel Xeon).", "r²SCAN+SOC single point with density of states (16 atoms, 144 k-points, 1,152-point k-mesh for the density of states): 4 s on one H100 GPU.", "r²SCAN+SOC single point with band energies (16 atoms, 144 k-points, bands at 11 k-points): 73 s on 4 vCPUs (Intel Xeon 6975P-C).", "Together these used 23 vCPU-minutes and 4 s of an H100."]}}